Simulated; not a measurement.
{"material": "amorphous In₁₃Te₈₇", "family": "selector and phase-change alloys", "design": {"base": "Te", "second": "In", "second_percent": 13, "third": null, "third_percent": 0, "fourth": null, "fourth_percent": 0}, "nominal_atomic_percent": {"In": 13.0, "Te": 87.0}, "method": "A learned potential (a NEP) made 4 melts of about 100 atoms at 1400 K. The DFT code then cooled them on r²SCAN+rVV10's own forces, from 1200 to 300 K at 14 K/ps under 0.3 GPa, at Γ, with large-core PAW datasets, a cutoff of 300 eV, a smearing of 0.15 eV, steps of 12 fs and a loose convergence of the electrons. It then relaxed the atoms and the volume at 0 K, with its usual datasets. The load was chosen to bring six trial glasses near their measured densities when a learned potential cooled them. So fast a quench leaves more disorder than a real glass has, and the composition may really crystallise or unmix. The DFT code calculated the cells in r²SCAN+rVV10 at Γ, without spin. A cell counts as relaxed if no force is over 0.15 eV/Å. A learned potential proposes how the ions follow a strain or a field, and directions in which it slides are pinned. That can leave one cell's modulus a fifth too high. The moduli are Voigt's averages, an upper bound. Neighbours are counted within 0.4 Å of the sum of their covalent radii but not across four-membered rings, and their means are over the atoms. The mean bond length averages each kind of bond's median. The formation energy is from the elements' crystals, in the same build and at the same cutoff but on their own k-meshes, with no correction. The electrons' responses are plain r²SCAN's. ε∞ and the Born charges are by perturbation theory, on a shifted 2×2×2 mesh. The spectrum is the DFT code's, of independent electrons on a 2×2×2 mesh, with the empty bands raised by HSE06's shift. Tauc's line is fitted where α is 100,000 to 400,000 per cm. The index is at 1550 nm, from that spectrum alone. The index leaves out the defects' absorption, below the Tauc gap or under 0.25 eV in r²SCAN. From that cut up to the foot of the range of Tauc's fit, or to 0.2 eV above the cut if that is higher, ε₂ is capped by a curve of Tauc's form, (1 − cut/E)², which is scaled to meet the spectrum there, so that ε₂ falls to zero with no step. That shape is a choice. The index's standard error holds the cut and the cap still. A nearly gapless cell's index can be a fifth from the others'. The gap between a cell's HSE06 levels is left out where its gap at Γ in r²SCAN+rVV10 is under 0.25 eV, as such a cell may have a lower state with spin. In plain r²SCAN the mean gap of the cells whose HSE06 gaps are given is 0.54 eV at Γ, but 0.42 eV on the spectrum's mesh, so a gap at Γ can overstate a cell's band gap.", "check_against_measurements": "None of these values has been checked against measurements.", "density_g_per_cm3": {"mean": 5.678, "standard_error": 0.033, "cells": 4}, "youngs_modulus_gpa": null, "refractive_index": {"mean": 4.319, "standard_error": 0.111, "cells": 4}, "static_dielectric_constant": {"mean": 28.702, "standard_error": 1.023, "cells": 2}, "tauc_gap_ev": {"mean": 0.749, "standard_error": 0.082, "cells": 4}, "mean_coordination": {"mean": 2.582, "standard_error": 0.034, "cells": 4}, "mean_bond_length_angstrom": {"mean": 2.832, "standard_error": 0.009, "cells": 4}, "formation_energy_ev_per_atom": {"mean": -0.031, "standard_error": 0.005, "cells": 4}, "reuss_lower_bound_on_youngs_modulus_gpa": null, "neighbours": {"In": {"Te": {"number": 4.096, "median_distance_angstrom": 2.844}}, "Te": {"In": {"number": 0.609, "median_distance_angstrom": 2.844}, "Te": {"number": 1.749, "median_distance_angstrom": 2.825}}}, "spectrum": {"note": "Near and below the gap it includes the defect states that so fast a quench leaves. There one cell's transition can dominate, and so coarse a mesh can exaggerate it.", "photon_energy_ev": [0.2, 0.7, 1.2, 1.7, 2.2, 2.7, 3.2, 3.7], "epsilon_2": [0.0, 2.775, 6.858, 14.407, 18.677, 17.967, 14.959, 10.888]}, "each_cells_hse06_gap_between_levels_at_gamma_ev": [0.821, 1.078, 0.513, null], "hse06_shift_of_the_spectrum_ev": 0.308, "each_cells_refractive_index": [4.557, 4.017, 4.375, 4.31], "notes_on_the_results": {"why_null": "Values of youngs_modulus_gpa and reuss_lower_bound_on_youngs_modulus_gpa that aren't known to be sound are left out.", "remarks": ["Cell 3 gave no response to a field. Its gap in r²SCAN is under 0.25 eV, at Γ or on a 2×2×2 mesh, which is too narrow for a response to a field.", "Cell 4 gave no response to a field. Its gap in r²SCAN is under 0.25 eV, at Γ or on a 2×2×2 mesh, which is too narrow for a response to a field.", "HSE06's highest filled and lowest empty levels at Γ may be a defect's.", "HSE06's shift is how much further apart it puts the six levels on each side of the gap, on average, than r²SCAN does.", "Tauc's line is fitted to the cells' mean r²SCAN spectrum of independent electrons, raised by HSE06's shift, where α is 100,000 to 400,000 cm⁻¹.", "The cells that have a spectrum have a mean density of 5.678 g/cm³.", "These cells' mean spectrum absorbs at the index's wavelength (α is about 20,000 cm⁻¹, before any cap), so that figure is the real part.", "The index depends on the place and the shape of its cut. With a linear ramp from 0.2 eV below the cut to 0.2 eV above it, in place of the cap, it would be 4.359."]}, "run_times": ["melt and quench on a learned NEP in LAMMPS, and an anneal on PET-MAD-S 1.6, of which only 4 hot melts are used here, 6 runs (97 to 104 atoms): 841 to 1,400 s each on 4 vCPUs (AMD EPYC).", "r²SCAN+rVV10 dynamics in the DFT code, for one of a quench's four stages, 16 runs (97 to 104 atoms): 155 to 255 s each on one H100.", "r²SCAN+rVV10 relaxation, 4 runs (97 to 104 atoms): 168 to 450 s each on 8 vCPUs (Intel Xeon).", "r²SCAN optical spectrum and HSE06 levels in the DFT code, 4 runs (97 to 104 atoms): 177 to 424 s each on 16 vCPUs (AMD EPYC, Intel Xeon).", "r²SCAN+rVV10 elastic constants in the DFT code, with the ions' moves proposed by the learned potential PET-MAD-S 1.6, 4 runs (97 to 104 atoms): 208 to 640 s each on 16 vCPUs (AMD EPYC, Intel Xeon).", "r²SCAN response to a field in the DFT code, 2 runs (97 to 104 atoms): 25 to 37 s each on one H100.", "r²SCAN+rVV10 force constants in the DFT code, along moves proposed by the learned potential PET-MAD-S 1.6, 2 runs (97 to 104 atoms): 180 to 233 s each on 16 vCPUs (AMD EPYC)."]}